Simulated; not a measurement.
{"formula": "Ca8AsP5", "space_group": "I-4", "property": "plasma frequency and Fermi velocity", "method": {"name": "r²SCAN", "program": "The DFT code and BoltzTraP2 26.3.1", "known_error": "In our tests on 28 metals, its plasma frequencies missed the measured ones by 13% in the median and were mostly too high, most of all in the magnets Fe and FeSn, at 1.7 and 2.6 times the measured."}, "notes": ["BoltzTraP2 interpolated the bands from 105 irreducible k-points. The sums over the Fermi surface are at 300 K, without spin–orbit coupling. The plasma frequency is Drude's, unscreened. All electrons are taken to have one mean free path λ, which isn't calculated. Correlations that make electrons heavier are left out."], "structure": {"cell": {"a": 8.759, "c": 8.726}, "sites": [["Ca", "8g", 0.0689, 0.1828, 0.3079], ["Ca", "8g", 0.071, 0.3238, 0.9439], ["As", "2a", 0, 0, 0], ["P", "2c", 0, 0.5, 0.25], ["P", "8g", 0.1261, 0.2507, 0.6259]], "relaxed_in": "r²SCAN", "starting_structure": "a calculated one from the Alexandria database"}, "values": {"plasma_frequency_eV": 1.92, "rms_fermi_velocity_1e5_m_per_s": 2.01, "resistivity_times_mean_free_path_1e-16_ohm_m2": 30.8}, "ground_state": {"method": "r²SCAN", "program": "dft", "energy_above_hull_meV_per_atom": 71, "magnetic_order": "none"}, "notes_on_the_results": {"notes": ["On their own k-mesh, these sums have 0.83 states per eV and atom at the Fermi level.", "The remaining notes are on the crystal's structure and ground state.", "The ground state's Fermi level lies about 0.6 eV below a gap of about 2.0 eV, with 2 holes between them for every 14 atoms."]}, "run_times": {"this_property": ["r²SCAN single point with band energies, 3 runs (14 atoms, 192 k-points): from 13 s (bands at 36 k-points) to 46 s (bands at 320 k-points) on 16 vCPUs (AMD EPYC), summing to 81 s.", "BoltzTraP2, band interpolation and Boltzmann transport, 2 runs (14 atoms, 6 bands): 2 s (36 irreducible k-points) and 2 s (105 irreducible k-points) on 4 vCPUs (AMD EPYC).", "Together these used 22 vCPU-minutes."]}}